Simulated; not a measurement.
{"formula": "C10H10N2O3", "space_group": "P-1", "property": "electric field gradients and quadrupole couplings", "method": {"name": "r²SCAN+rVV10", "program": "dft", "known_error": "In our tests on 74 crystals, 83 quadrupole couplings of various elements lay typically 10% from the measured ones, and within 25% four times in five, though small ones can be far off."}, "notes": ["The gradients are for atoms at rest. Vzz is the tensor's principal value of largest size. A coupling is the size of eQVzz/h, for the isotope's tabulated quadrupole moment Q (Stone, IAEA, INDC(NDS)-0833, 2021). A site's number counts its element's sites in the structure's order.", "Our tests had no ²H, and no ¹⁴N in a molecule. Where water or a CH₃, NH₃ or NH₄ group turns, a measured coupling is an average, and can be far smaller.", "The remaining notes are on the crystal's structure and ground state.", "In a crystal of molecules, the gap in r²SCAN+rVV10 was typically 35 to 45% narrower than by G₀W₀ in our tests."], "caution": "Some of these results are doubtful; see the notes after them.", "structure": {"cell": {"a": 7.445, "b": 7.213, "c": 8.632, "alpha": 65.92, "beta": 86.34, "gamma": 83.4}, "sites": [["C", "2i", 0.0099, 0.2261, 0.1986], ["C", "2i", 0.1044, 0.2054, 0.058], ["C", "2i", 0.107, 0.185, 0.3455], ["C", "2i", 0.1622, 0.6896, 0.1033], ["C", "2i", 0.1801, 0.7055, 0.817], ["C", "2i", 0.2483, 0.6454, 0.2712], ["C", "2i", 0.2614, 0.6679, 0.9712], ["C", "2i", 0.2889, 0.1211, 0.3534], ["C", "2i", 0.29, 0.1398, 0.0677], ["C", "2i", 0.3797, 0.0961, 0.215], ["H", "2i", 0.0396, 0.2043, 0.4537], ["H", "2i", 0.0911, 0.2481, 0.8064], ["H", "2i", 0.2109, 0.388, 0.5604], ["H", "2i", 0.2198, 0.6909, 0.5829], ["H", "2i", 0.3602, 0.0927, 0.4674], ["H", "2i", 0.3597, 0.1263, 0.9582], ["H", "2i", 0.3864, 0.312, 0.6619], ["H", "2i", 0.4042, 0.6205, 0.9892], ["H", "2i", 0.404, 0.6064, 0.7133], ["H", "2i", 0.5223, 0.0424, 0.2244], ["O", "2i", 0.1418, 0.6508, 0.3883], ["O", "2i", 0.2694, 0.2691, 0.6516], ["O", "2i", 0.4167, 0.606, 0.277], ["N", "2i", 0.0155, 0.2503, 0.911], ["N", "2i", 0.2765, 0.6788, 0.6915]], "relaxed_in": "r²SCAN+rVV10", "starting_structure": "a measured one from the Crystallography Open Database"}, "values": {"sites": {"C1": {"Vzz_1e21_V_per_m2": 1.69, "asymmetry": 0.55}, "C2": {"Vzz_1e21_V_per_m2": -2.8, "asymmetry": 0.47}, "C3": {"Vzz_1e21_V_per_m2": 3.22, "asymmetry": 0.27}, "C4": {"Vzz_1e21_V_per_m2": -3.03, "asymmetry": 0.88}, "C5": {"Vzz_1e21_V_per_m2": 3.65, "asymmetry": 0.61}, "C6": {"Vzz_1e21_V_per_m2": 3.36, "asymmetry": 0.04}, "C7": {"Vzz_1e21_V_per_m2": 1.51, "asymmetry": 0.45}, "C8": {"Vzz_1e21_V_per_m2": 3.22, "asymmetry": 0.09}, "C9": {"Vzz_1e21_V_per_m2": 2.42, "asymmetry": 0.41}, "C10": {"Vzz_1e21_V_per_m2": 3.5, "asymmetry": 0.02}, "H1": {"Vzz_1e21_V_per_m2": 2.75, "asymmetry": 0.08, "isotope": "2H", "quadrupole_coupling_size_MHz": 0.19, "highest_NQR_line_MHz": 0.146}, "H2": {"Vzz_1e21_V_per_m2": 2.52, "asymmetry": 0.16, "isotope": "2H", "quadrupole_coupling_size_MHz": 0.174, "highest_NQR_line_MHz": 0.138}, "H3": {"Vzz_1e21_V_per_m2": 3.72, "asymmetry": 0.1, "isotope": "2H", "quadrupole_coupling_size_MHz": 0.257, "highest_NQR_line_MHz": 0.199}, "H4": {"Vzz_1e21_V_per_m2": 3.09, "asymmetry": 0.18, "isotope": "2H", "quadrupole_coupling_size_MHz": 0.214, "highest_NQR_line_MHz": 0.17}, "H5": {"Vzz_1e21_V_per_m2": 2.88, "asymmetry": 0.05, "isotope": "2H", "quadrupole_coupling_size_MHz": 0.199, "highest_NQR_line_MHz": 0.152}, "H6": {"Vzz_1e21_V_per_m2": 2.87, "asymmetry": 0.08, "isotope": "2H", "quadrupole_coupling_size_MHz": 0.199, "highest_NQR_line_MHz": 0.153}, "H7": {"Vzz_1e21_V_per_m2": 3.56, "asymmetry": 0.13, "isotope": "2H", "quadrupole_coupling_size_MHz": 0.246, "highest_NQR_line_MHz": 0.192}, "H8": {"Vzz_1e21_V_per_m2": 2.94, "asymmetry": 0.07, "isotope": "2H", "quadrupole_coupling_size_MHz": 0.203, "highest_NQR_line_MHz": 0.156}, "H9": {"Vzz_1e21_V_per_m2": 3.18, "asymmetry": 0.17, "isotope": "2H", "quadrupole_coupling_size_MHz": 0.219, "highest_NQR_line_MHz": 0.174}, "H10": {"Vzz_1e21_V_per_m2": 2.81, "asymmetry": 0.05, "isotope": "2H", "quadrupole_coupling_size_MHz": 0.194, "highest_NQR_line_MHz": 0.148}, "O1": {"Vzz_1e21_V_per_m2": -13.3, "asymmetry": 0.41, "isotope": "17O", "quadrupole_coupling_size_MHz": 8.22, "highest_NQR_line_MHz": 2.39}, "O2": {"Vzz_1e21_V_per_m2": -13.9, "asymmetry": 0.79, "isotope": "17O", "quadrupole_coupling_size_MHz": 8.59, "highest_NQR_line_MHz": 2.35}, "O3": {"Vzz_1e21_V_per_m2": -13.5, "asymmetry": 0.48, "isotope": "17O", "quadrupole_coupling_size_MHz": 8.37, "highest_NQR_line_MHz": 2.41}, "N1": {"Vzz_1e21_V_per_m2": -4.0, "asymmetry": 0.82, "Vzz_axis": "at 90° to the line to its nearest atom, an H", "isotope": "14N", "quadrupole_coupling_size_MHz": 1.98, "highest_NQR_line_MHz": 1.89}, "N2": {"Vzz_1e21_V_per_m2": -5.92, "asymmetry": 0.45, "Vzz_axis": "at 84° to the line to its nearest atom, an H", "isotope": "14N", "quadrupole_coupling_size_MHz": 2.93, "highest_NQR_line_MHz": 2.52}}}, "ground_state": {"method": "r²SCAN+rVV10", "program": "dft", "energy_above_hull_meV_per_atom": 137, "magnetic_order": "none"}, "notes_on_the_results": {"notes": ["By Löwdin's projections, N1's p orbital along the axis of Vzz holds 1.48 electrons, and the two across it 1.26 each on average; N2's p orbital along the axis of Vzz holds 1.60 electrons, and the two across it 1.30 each on average. These counts move charge from anions to cations, so they compare only between sites with like neighbours, and to about 0.03 electron. In our tests such counts followed large changes of a gradient, but not always those of about 10%.", "Where the asymmetry is near 1, Vzz's sign and axis say little.", "The remaining notes are on the crystal's structure and ground state.", "Its volume ends 7% smaller than in the measured structure from which it began. The calculation leaves out thermal and zero-point expansion."]}, "run_times": {"this_property": ["r²SCAN+rVV10 single point with electric field gradients (50 atoms, 120 k-points): 20 s on 16 vCPUs (AMD EPYC).", "r²SCAN+rVV10 single point (50 atoms, 120 k-points): 30 s on 16 vCPUs (AMD EPYC).", "Together these used 13 vCPU-minutes."]}}